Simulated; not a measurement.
{"formula": "Ba2PdPt3As4", "space_group": "P-4m2", "property": "electric field gradients and quadrupole couplings", "method": {"name": "r²SCAN", "program": "dft", "known_error": "In our tests on 74 crystals, 83 quadrupole couplings of various elements lay typically 10% from the measured ones, and within 25% four times in five, though small ones can be far off."}, "notes": ["The gradients are for atoms at rest. Vzz is the tensor's principal value of largest size. A coupling is the size of eQVzz/h, for the isotope's tabulated quadrupole moment Q (Stone, IAEA, INDC(NDS)-0833, 2021). A site's number counts its element's sites in the structure's order.", "Spin–orbit coupling is left out, which can move the gradients at and beside Pt. In our tests it moved some heavy elements' by next to nothing, and Bi's in Bi₂Se₃ by over half."], "caution": "Some of these results are doubtful; see the notes after them.", "structure": {"cell": {"a": 4.576, "c": 10.051}, "sites": [["Ba", "2g", 0, 0.5, 0.2512], ["Pd", "1a", 0, 0, 0], ["Pt", "1b", 0.5, 0.5, 0], ["Pt", "2g", 0, 0.5, 0.6107], ["As", "1c", 0.5, 0.5, 0.5], ["As", "1d", 0, 0, 0.5], ["As", "2g", 0, 0.5, 0.8735]], "relaxed_in": "r²SCAN", "starting_structure": "a calculated one from the Alexandria database"}, "values": {"sites": {"Ba": {"Vzz_1e21_V_per_m2": 1.1, "asymmetry": 0.47, "isotope": "137Ba", "quadrupole_coupling_size_MHz": 6.27, "highest_NQR_line_MHz": 3.25}, "Pd": {"Vzz_1e21_V_per_m2": null}, "Pt1": {"Vzz_1e21_V_per_m2": null}, "Pt2": {"Vzz_1e21_V_per_m2": null}, "As1": {"Vzz_1e21_V_per_m2": -10.5, "asymmetry": 0.0, "Vzz_axis": "along c", "isotope": "75As", "quadrupole_coupling_size_MHz": 78.7, "highest_NQR_line_MHz": 39.4}, "As2": {"Vzz_1e21_V_per_m2": -10.5, "asymmetry": 0.0, "Vzz_axis": "along c", "isotope": "75As", "quadrupole_coupling_size_MHz": 79.3, "highest_NQR_line_MHz": 39.6}, "As3": {"Vzz_1e21_V_per_m2": -5.34, "asymmetry": 0.6, "Vzz_axis": "at right angles to c", "isotope": "75As", "quadrupole_coupling_size_MHz": 40.2, "highest_NQR_line_MHz": 21.3}}}, "ground_state": {"method": "r²SCAN", "program": "dft", "energy_above_hull_meV_per_atom": 49, "magnetic_order": "none"}, "notes_on_the_results": {"notes": ["In 10²¹ V/m², Vzz comes out as +2.34 (asymmetry 0.00) at Pd, +3.15 (asymmetry 0.00) at Pt1 and −0.17 (asymmetry 0.46) at Pt2. That isn't given as a value, since it's what is left of large parts that cancel, on which our codes have disagreed.", "By Löwdin's projections, As1's p orbital along the axis of Vzz holds 1.26 electrons, and the two across it 1.10 each on average; As2's p orbital along the axis of Vzz holds 1.26 electrons, and the two across it 1.10 each on average; As3's p orbital along the axis of Vzz holds 1.23 electrons, and the two across it 1.18 each on average. These counts move charge from anions to cations, so they compare only between sites with like neighbours, and to about 0.03 electron. In our tests an imbalance of under 0.2 electron followed the gradient poorly.", "At Ba, a coarser mesh of k-points may change the gradient by up to a quarter, or by 0.04 × 10²¹ V/m² where it is small."]}, "run_times": {"this_property": ["r²SCAN single point with electric field gradients, 2 runs (10 atoms): 20 s (968 k-points) and 31 s (1,960 k-points) on 16 vCPUs (AMD EPYC).", "r²SCAN single point (10 atoms, 432 k-points): 48 s on 4 vCPUs (AMD EPYC).", "Together these used 17 vCPU-minutes."]}}